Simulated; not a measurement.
{"formula": "RbZr2(AsO4)3", "space_group": "R-3c", "property": "spin–orbit splittings at the band edges", "method": {"name": "r²SCAN with spin–orbit coupling", "program": "dft", "known_error": "In our tests on 11 semiconductors with no atom heavier than tellurium, r²SCAN's split-off energies were typically 5% under the measured ones (in Carrier and Wei, arXiv:cond-mat/0403409), while its gaps are usually too narrow, and its spin splittings have had only one test against measurement (Sakano et al., arXiv:1205.3005)."}, "notes": ["The bands, and so the gap, were made self-consistent with spin–orbit coupling, with no atom moved.", "The crystal has an inversion, which with time reversal keeps every level twofold, so no band's spins are split.", "Coordinates of k are in the reciprocal axes of the conventional cell.", "The remaining notes are on the crystal's structure and ground state.", "The gap in r²SCAN is typically 20 to 30% too narrow, by our tests."], "structure": {"cell": {"a": 9.046, "c": 25.158}, "sites": [["Rb", "6b", 0, 0, 0], ["Zr", "12c", 0, 0, 0.1491], ["As", "18e", 0.281, 0, 0.25], ["O", "36f", 0.03, 0.195, 0.9014], ["O", "36f", 0.0576, 0.2091, 0.197]], "relaxed_in": "r²SCAN", "starting_structure": "a calculated one from the Materials Project"}, "values": {"r²SCAN_gap_without_the_coupling_eV": 5.22, "r²SCAN_gap_with_the_coupling_eV": 5.22, "valence_top_at": "Γ", "conduction_bottom_at": "near k = (0.17, 0.17, 0)", "valence_spin_splitting_meV": 0, "valence_spin_splitting_coefficient_α_eV_Å": 0, "conduction_spin_splitting_meV": 0, "conduction_spin_splitting_coefficient_α_eV_Å": 0}, "ground_state": {"method": "r²SCAN", "program": "dft", "energy_above_hull_meV_per_atom": 0, "magnetic_order": "none"}, "notes_on_the_results": {"notes": ["Without the coupling, neither edge is a threefold level that lies clear of the other bands, so no split-off energy is given."]}, "run_times": {"this_property": ["r²SCAN+SOC single point with band energies (36 atoms, 16 k-points, with a search for the band edges over many further k-points): 25 s on 16 vCPUs (AMD EPYC)."]}}